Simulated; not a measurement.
{"series": "The ions of MoCp2(OMe)ₙ, in the gas", "what_changes": "the number of OMe ligands, n", "about": "These values are gathered from the members' own records, and the series may have further members that aren't given here. A pair of members is compared in the methods that have both. The methods disagree on it if two put it in opposite orders, each by more than any stated margin, and it's otherwise too close to tell if one is within that margin. Signs are counted likewise. A percentage is null where the mean size is within the margin. Agreement between methods doesn't show that they're right.", "quantities": [{"quantity": "the vertical ionisation energy, in eV", "methods_and_checks": ["Single points in PySCF, in a triple-zeta basis with diffuse functions (quadruple zeta for CCSD(T)), on ωB97X-D3(BJ) structures, with a shared spin–orbit shift and, unless the value is vertical, zero-point energy. A member may never have been made. The check that follows covers only the members that are marked as within it. On 24 measured vertical ionisation energies of transition metals' compounds (d⁰ and d¹⁰ halides and oxides, metallocenes and two carbonyls), ωB97M-V is off by a mean of 0.22 eV (2.3%), which passes the limit of 5% that was set beforehand, as do its trends."], "members": [{"member": "MoCp2", "note": "It's within the check.", "ωB97M-V": 5.93, "PBE0-D3(BJ)": 5.87, "r²SCAN-D4": 5.92, "B2GP-PLYP-D3(BJ)": 5.98}, {"member": "MoCp2(OMe)", "ωB97M-V": 6.14, "PBE0-D3(BJ)": 6.0, "r²SCAN-D4": 5.99, "B2GP-PLYP-D3(BJ)": 6.08}, {"member": "MoCp2(OMe)2", "ωB97M-V": 6.35, "PBE0-D3(BJ)": 6.17, "r²SCAN-D4": 6.09, "B2GP-PLYP-D3(BJ)": 6.17}], "agreement": {"margin": 0.05, "all methods": {"on_each_member's_sign": {"agree": 3, "disagree": 0}, "on_each_pair's_order": {"agree": 3, "disagree": 0}}, "PBE0-D3(BJ) against ωB97M-V": {"on_each_member's_sign": {"agree": 3, "disagree": 0}, "on_each_pair's_order": {"agree": 3, "disagree": 0}, "mean_difference": -0.127, "mean_absolute_difference_as_percent_of_the_mean_size": 2.1, "mean_absolute_difference_in_changes_between_members_as_percent_of_their_mean_size": 28.6}, "r²SCAN-D4 against ωB97M-V": {"on_each_member's_sign": {"agree": 3, "disagree": 0}, "on_each_pair's_order": {"agree": 3, "disagree": 0}, "mean_difference": -0.14, "mean_absolute_difference_as_percent_of_the_mean_size": 2.3, "mean_absolute_difference_in_changes_between_members_as_percent_of_their_mean_size": 59.5}, "B2GP-PLYP-D3(BJ) against ωB97M-V": {"on_each_member's_sign": {"agree": 3, "disagree": 0}, "on_each_pair's_order": {"agree": 3, "disagree": 0}, "mean_difference": -0.0633, "mean_absolute_difference_as_percent_of_the_mean_size": 1.6, "mean_absolute_difference_in_changes_between_members_as_percent_of_their_mean_size": 54.8}}}, {"quantity": "the adiabatic ionisation energy, in eV", "methods_and_checks": ["Single points in PySCF, in a triple-zeta basis with diffuse functions (quadruple zeta for CCSD(T)), on ωB97X-D3(BJ) structures, with a shared spin–orbit shift and, unless the value is vertical, zero-point energy. A member may never have been made. Each ion has the lowest form that any start reached. Other isomers weren't searched for, and may lie lower. The check that follows covers only the members that are marked as within it. On 23 measured adiabatic ionisation energies of transition metals' compounds (small oxides, carbonyls, Cp compounds and three monofluorides), ωB97M-V is off by a mean of 0.22 eV (2.9%), which passes the limit of 5% that was set beforehand, as do its trends."], "members": [{"member": "MoCp2", "note": "It's within the check.", "ωB97M-V": 5.86, "PBE0-D3(BJ)": 5.81, "r²SCAN-D4": 5.84, "B2GP-PLYP-D3(BJ)": 5.9}, {"member": "MoCp2(OMe)", "ωB97M-V": 5.51, "PBE0-D3(BJ)": 5.5, "r²SCAN-D4": 5.49, "B2GP-PLYP-D3(BJ)": 5.3}, {"member": "MoCp2(OMe)2", "ωB97M-V": 5.99, "PBE0-D3(BJ)": 5.82, "r²SCAN-D4": 5.73, "B2GP-PLYP-D3(BJ)": 5.82}], "agreement": {"margin": 0.05, "all methods": {"on_each_member's_sign": {"agree": 3, "disagree": 0}, "on_each_pair's_order": {"agree": 2, "disagree": 1}}, "PBE0-D3(BJ) against ωB97M-V": {"on_each_member's_sign": {"agree": 3, "disagree": 0}, "on_each_pair's_order": {"agree": 2, "disagree": 0, "too_close_to_tell": 1}, "mean_difference": -0.0767, "mean_absolute_difference_as_percent_of_the_mean_size": 1.3, "mean_absolute_difference_in_changes_between_members_as_percent_of_their_mean_size": 33.3}, "r²SCAN-D4 against ωB97M-V": {"on_each_member's_sign": {"agree": 3, "disagree": 0}, "on_each_pair's_order": {"agree": 2, "disagree": 1}, "mean_difference": -0.1, "mean_absolute_difference_as_percent_of_the_mean_size": 1.7, "mean_absolute_difference_in_changes_between_members_as_percent_of_their_mean_size": 50.0}, "B2GP-PLYP-D3(BJ) against ωB97M-V": {"on_each_member's_sign": {"agree": 3, "disagree": 0}, "on_each_pair's_order": {"agree": 2, "disagree": 1}, "mean_difference": -0.113, "mean_absolute_difference_as_percent_of_the_mean_size": 2.4, "mean_absolute_difference_in_changes_between_members_as_percent_of_their_mean_size": 52.1}}}, {"quantity": "the adiabatic electron affinity, in eV", "methods_and_checks": ["Single points in PySCF, in a triple-zeta basis with diffuse functions (quadruple zeta for CCSD(T)), on ωB97X-D3(BJ) structures, with a shared spin–orbit shift and, unless the value is vertical, zero-point energy. A member may never have been made. Each ion has the lowest form that any start reached. Other isomers weren't searched for, and may lie lower. The check that follows covers only the members that are marked as within it. On 36 measured adiabatic electron affinities of transition metals' compounds (mostly oxides and carbonyls, with only two halides), ωB97M-V is off by a mean of 0.20 eV (9.8%), which passes the limit of 12% that was set beforehand, as do its trends."], "members": [{"member": "MoCp2", "note": "It's within the check.", "ωB97M-V": 0.45, "PBE0-D3(BJ)": 0.49, "r²SCAN-D4": 0.5, "B2GP-PLYP-D3(BJ)": 0.76}, {"member": "MoCp2(OMe)", "ωB97M-V": 0.78, "PBE0-D3(BJ)": 0.77, "r²SCAN-D4": 0.78, "B2GP-PLYP-D3(BJ)": 0.95}, {"member": "MoCp2(OMe)2", "note": "MoCp2(OMe)2⁻ has 2 stretched or broken Mo–C bonds (3.76, 3.80 Å). So this value isn't comparable with an intact ion's. The methods disagree on the spin of MoCp2(OMe)2⁻: the doublet is lower in B2GP-PLYP-D3(BJ), by up to 0.04 eV. The relaxed MoCp2(OMe)2⁻ is taken as the quartet in every method.", "ωB97M-V": 0.82, "PBE0-D3(BJ)": 0.79, "r²SCAN-D4": 0.77, "B2GP-PLYP-D3(BJ)": 0.38}], "agreement": {"margin": 0.05, "all methods": {"on_each_member's_sign": {"agree": 3, "disagree": 0}, "on_each_pair's_order": {"agree": 1, "disagree": 1, "too_close_to_tell": 1}}, "PBE0-D3(BJ) against ωB97M-V": {"on_each_member's_sign": {"agree": 3, "disagree": 0}, "on_each_pair's_order": {"agree": 2, "disagree": 0, "too_close_to_tell": 1}, "mean_difference": 0.0, "mean_absolute_difference_as_percent_of_the_mean_size": 3.9, "mean_absolute_difference_in_changes_between_members_as_percent_of_their_mean_size": 18.9}, "r²SCAN-D4 against ωB97M-V": {"on_each_member's_sign": {"agree": 3, "disagree": 0}, "on_each_pair's_order": {"agree": 2, "disagree": 0, "too_close_to_tell": 1}, "mean_difference": 0.0, "mean_absolute_difference_as_percent_of_the_mean_size": 4.9, "mean_absolute_difference_in_changes_between_members_as_percent_of_their_mean_size": 27.0}, "B2GP-PLYP-D3(BJ) against ωB97M-V": {"on_each_member's_sign": {"agree": 3, "disagree": 0}, "on_each_pair's_order": {"agree": 1, "disagree": 1, "too_close_to_tell": 1}, "mean_difference": 0.0133, "mean_absolute_difference_as_percent_of_the_mean_size": 44.9, "mean_absolute_difference_in_changes_between_members_as_percent_of_their_mean_size": 202.7}}}, {"quantity": "the peak of the total cross section for ionisation by electrons, in Å²", "methods_and_checks": ["The binary-encounter-Bethe (BEB) model, on PySCF's Hartree–Fock orbitals with its threshold moved to DFT's ionisation energy, or on G₀W₀'s levels from ωB97X-D3(BJ). Both have core potentials beyond Ne. On 1 measured peak cross section of a transition metal's compound, BEB on Hartree–Fock's levels is off by 0.30 Å² (2.0%), but that is too few to judge."], "members": [{"member": "MoCp2", "BEB on Hartree–Fock's levels": 27.6, "BEB on G₀W₀'s levels": 32.4}, {"member": "MoCp2(OMe)", "BEB on Hartree–Fock's levels": 31.2, "BEB on G₀W₀'s levels": 37.0}, {"member": "MoCp2(OMe)2", "BEB on Hartree–Fock's levels": 35.6, "BEB on G₀W₀'s levels": 42.0}], "agreement": {"BEB on G₀W₀'s levels against BEB on Hartree–Fock's levels": {"on_each_member's_sign": {"agree": 3, "disagree": 0}, "on_each_pair's_order": {"agree": 3, "disagree": 0}, "mean_difference": 5.67, "mean_absolute_difference_as_percent_of_the_mean_size": 18.0, "mean_absolute_difference_in_changes_between_members_as_percent_of_their_mean_size": 20.0}}}, {"quantity": "the mean static electronic polarisability, in Å³", "methods_and_checks": ["ωB97M-V without its VV10 term, in PySCF, with all electrons in x2c-TZVPPall and diffuse functions. The polarisability is the electronic part alone, from the dipole in small static fields. The check that follows covers only the members that are marked as within it. On 16 measured polarisabilities (of hydrides, halides, three metallocenes and OsO4), ωB97M-V is off by a mean of 0.31 Å³ (3.6%), which passes the limit of 6% that was set beforehand, as do its trends."], "members": [{"member": "MoCp2", "ωB97M-V": 20.5}, {"member": "MoCp2(OMe)", "ωB97M-V": 23.2}, {"member": "MoCp2(OMe)2", "ωB97M-V": 26.0}]}]}